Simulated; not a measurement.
{"material": "amorphous SiO₂/largely crystalline HfO₂ with an oxide layer of 75% Ag and 25% B", "family": "dipole layers between amorphous silica and largely crystalline hafnia", "design": {"dopant": "B", "codopant": "Ag", "share": 75}, "added_cations_1e14_per_cm2": {"Ag": 5.44, "B": 1.81}, "method": "Learned potentials made this structure. NEP89 quenched the two films, and PET-MAD relaxed them, and then, with every mass set to 25 u, melted the middle of the stack at 5000 K, held it at 3200 K for 4.5 ps, cooled it to 1400 K in 9 ps and then to 100 K, and relaxed it. r²SCAN at 500 eV (PAW, Γ point, dipole correction) then relaxed it for up to 12 steps, towards 0.12 eV/Å. Atoms tagged 0 stayed where the potentials put them, and those tagged 2 moved as one body. The undoped stacks' and crystalline oxides' values were calculated beforehand in the DFT code, with the same PAW files. A threshold shift is the vacuum step of a blank, which is the same stack with a layer of HfO₂, less this stack's.", "check_against_measurements": "This method missed its check: for six elements, differences between mean shifts were 0.32 V off, where 0.25 was allowed and predicting no change gives 0.44. That supports a large change's direction, and not its size. The other quantities are unchecked. No measured shift was compared for Ag. No measured shift was compared for B.", "limits": "There is no silicon channel, gate metal or fixed charge, and the layer was put at the interface by hand. The potentials have no explicit long-range electrostatics. PET-MAD's energies favour large dipoles more than r²SCAN's do, so it probably exaggerates differences between layers. The slab's free faces can set its gap. The melt's height is fixed by an assumed volume for each oxide, which the added thickness mostly repeats.", "note": "This is one small glass. Its step scatters from glass to glass by 0.6 to 1.2 V, depending on the layer, so only the mean of many is a prediction. A state's shares are as the DFT code divides it among the atoms, and another division would give other shares.", "zero_of_the_shifts": "The blank only adds HfO₂ to HfO₂, which should shift nothing, yet its vacuum step lies 0.26 ± 0.05 V from that of the stack with no layer, for an unknown cause. So the zero of these shifts is unsure by about that much, and those from the blank were mostly more negative than the measured ones.", "threshold_shift_of_all_cells_V": {"mean": -0.777, "standard_error": 0.094, "cells": 124, "mean_from_the_stack_with_no_layer": -0.51}, "r2SCAN": {"vacuum_step_hafnia_less_silica_eV": 0.795, "slab_gap_eV": 1.734, "highest_filled_state_shares": {"O": 0.52, "Si": 0.0, "Hf": 0.04, "B": 0.0, "Ag": 0.44}, "lowest_empty_state_shares": {"O": 0.53, "Si": 0.26, "Hf": 0.0, "B": 0.0, "Ag": 0.2}, "threshold_shift_V": -2.47, "largest_force_left_eV_per_angstrom": 0.094, "dopants": {"Ag": {"effective_coordination_number": 3.44, "oxygen_bond_angstrom": 2.334, "share_of_its_oxygens_on_Si": 0.56, "share_of_its_oxygens_on_Hf": 0.5}, "B": {"effective_coordination_number": 2.95, "oxygen_bond_angstrom": 1.368, "share_of_its_oxygens_on_Si": 0.5, "share_of_its_oxygens_on_Hf": 0.5}}, "Si_O_Si_bridges": 44, "oxygens_on_one_Si": 7, "O_O_bonds": 0}, "structure_from_the_learned_potentials": {"cell_angstrom": [10.5, 10.5, 29.0], "elements": "O O O Si O O O Si Si Si O O O O Si O O O O O O O O O O Si Si O O O Si Si O Si O O Si O O O Si Si Si O Si O O Si O O O O O O O O Si O Si O O Si Si O Si O Si Si O Si O O O Hf O O Hf O O Hf O O O Hf O O Hf Hf Hf O O Hf Hf O O O Hf Hf O O O O O O O Hf O Hf Hf Hf O O O O O O O Hf O O Hf O O Hf O Hf O O O Hf Hf O Hf O O O O O O O O Hf Hf O O B O Ag Ag Ag O O B Ag Ag O O Ag", "tags": "10011101101011011000001010011010111000100000101001110010001011000011011122122111111212222111221121222212211112121222111122112111111121211222212111111111111111", "positions_angstrom": [[8.22, 10.284, 12.201], [8.244, 7.063, 5.384], [1.873, 1.411, 7.203], [2.486, 4.212, 13.679], [3.21, 5.059, 12.503], [2.652, 6.275, 10.331], [1.326, 9.439, 7.472], [6.892, 6.144, 11.106], [9.87, 2.737, 9.803], [7.905, 9.722, 8.68], [7.491, 2.377, 12.702], [9.821, 8.393, 6.662], [7.507, 7.613, 11.535], [1.934, 2.804, 13.071], [4.308, 3.884, 6.592], [1.478, 0.73, 11.47], [5.168, 3.374, 10.81], [9.495, 9.501, 9.009], [7.973, 9.884, 5.469], [5.726, 4.216, 5.869], [7.394, 2.097, 5.736], [3.8, 10.243, 7.698], [9.998, 1.68, 12.85], [7.485, 3.846, 7.786], [7.36, 5.832, 9.579], [7.238, 3.66, 6.173], [0.405, 1.994, 6.953], [0.624, 2.982, 10.796], [7.487, 5.047, 12.149], [1.698, 5.361, 7.939], [4.447, 8.966, 13.169], [2.68, 9.256, 8.32], [5.143, 5.514, 15.365], [2.128, 9.753, 11.498], [8.807, 1.732, 10.51], [7.784, 0.582, 7.799], [1.443, 4.853, 6.409], [3.001, 4.612, 5.898], [5.779, 3.851, 13.75], [8.394, 4.509, 5.394], [8.338, 4.94, 8.644], [3.43, 1.327, 7.593], [1.965, 6.646, 8.878], [0.536, 7.417, 8.935], [7.15, 9.198, 11.539], [4.382, 4.26, 8.196], [9.325, 4.231, 9.664], [0.031, 8.687, 8.065], [7.431, 8.528, 7.641], [2.561, 9.564, 9.92], [3.438, 10.101, 12.513], [5.82, 9.372, 12.397], [0.649, 3.451, 6.316], [0.347, 5.81, 5.605], [6.994, 9.711, 10.001], [4.195, 2.248, 6.505], [9.213, 5.822, 5.92], [9.158, 5.789, 7.547], [7.329, 3.905, 13.299], [9.852, 1.128, 6.072], [3.801, 7.572, 12.594], [0.902, 2.058, 12.098], [8.248, 0.815, 6.245], [3.086, 7.684, 8.26], [8.273, 8.459, 6.226], [10.147, 2.132, 8.348], [3.721, 6.294, 11.584], [4.531, 3.257, 9.432], [3.798, 1.894, 9.065], [8.589, 1.383, 12.079], [1.196, 8.635, 12.082], [5.261, 6.162, 11.075], [9.11, 1.018, 21.34], [5.186, 9.855, 22.041], [3.904, 8.077, 17.4], [3.912, 2.712, 23.238], [5.385, 6.176, 21.728], [7.857, 9.322, 18.557], [9.343, 7.99, 20.855], [2.805, 4.494, 19.203], [7.094, 3.371, 16.32], [4.523, 4.096, 17.872], [9.585, 5.872, 19.78], [2.806, 7.738, 22.985], [0.815, 4.505, 18.543], [1.018, 4.388, 21.545], [5.279, 2.642, 21.698], [7.74, 0.976, 22.876], [0.348, 6.384, 21.528], [0.154, 8.76, 15.444], [5.355, 2.144, 19.521], [6.885, 0.416, 19.228], [2.566, 4.391, 22.848], [3.367, 9.693, 23.433], [8.879, 3.776, 21.082], [7.002, 6.986, 20.68], [10.447, 2.586, 21.805], [3.782, 0.731, 19.121], [5.985, 8.124, 22.53], [6.834, 5.963, 23.226], [3.772, 4.295, 21.202], [6.3, 4.361, 21.321], [5.535, 0.294, 17.625], [8.7, 9.496, 22.838], [1.111, 8.333, 22.075], [0.91, 4.553, 16.536], [2.619, 5.582, 17.23], [5.756, 9.074, 16.538], [6.4, 3.41, 18.194], [7.961, 7.597, 22.4], [0.095, 10.111, 19.341], [9.108, 2.645, 23.358], [9.881, 0.615, 16.954], [1.435, 2.721, 23.41], [1.536, 6.147, 23.289], [1.09, 0.729, 21.87], [1.374, 5.02, 14.501], [8.035, 7.041, 18.926], [3.69, 3.732, 14.692], [6.358, 7.311, 17.404], [10.197, 9.826, 21.277], [3.839, 7.765, 21.327], [2.65, 9.695, 19.707], [0.785, 1.222, 18.165], [6.123, 0.032, 23.616], [4.644, 6.093, 17.249], [5.302, 9.707, 19.932], [2.644, 2.462, 19.218], [4.656, 9.014, 14.758], [3.3, 7.9, 19.417], [9.368, 3.995, 19.099], [9.357, 7.428, 17.466], [7.872, 4.289, 22.723], [4.482, 6.152, 19.347], [6.403, 0.914, 21.312], [1.892, 6.529, 19.954], [9.325, 4.21, 16.723], [6.633, 2.728, 23.206], [9.264, 6.021, 22.736], [3.789, 0.916, 21.362], [3.991, 6.004, 23.247], [9.167, 9.304, 16.681], [2.665, 1.112, 23.009], [2.609, 0.464, 17.47], [7.47, 9.411, 15.671], [8.262, 3.9, 15.877], [8.384, 4.17, 14.502], [4.547, 1.744, 12.315], [0.583, 7.962, 18.723], [3.5, 2.074, 16.264], [7.88, 2.175, 18.796], [1.254, 2.709, 16.595], [4.929, 4.42, 14.649], [1.203, 7.264, 14.004], [10.075, 9.535, 13.512], [7.454, 5.005, 18.63], [0.01, 2.388, 19.65], [2.065, 8.813, 16.39]]}, "structure_after_r2SCAN": {"cell_angstrom": [10.5, 10.5, 29.0], "elements": "O O O Si O O O Si Si Si O O O O Si O O O O O O O O O O Si Si O O O Si Si O Si O O Si O O O Si Si Si O Si O O Si O O O O O O O O Si O Si O O Si Si O Si O Si Si O Si O O O Hf O O Hf O O Hf O O O Hf O O Hf Hf Hf O O Hf Hf O O O Hf Hf O O O O O O O Hf O Hf Hf Hf O O O O O O O Hf O O Hf O O Hf O Hf O O O Hf Hf O Hf O O O O O O O O Hf Hf O O B O Ag Ag Ag O O B Ag Ag O O Ag", "tags": "10011101101011011000001010011010111000100000101001110010001011000011011122122111111212222111221121222212211112121222111122112111111121211222212111111111111111", "positions_angstrom": [[8.162, 10.252, 12.159], [8.244, 7.063, 5.384], [1.873, 1.411, 7.203], [2.39, 4.126, 13.54], [3.168, 4.989, 12.405], [2.606, 6.232, 10.303], [1.326, 9.439, 7.472], [6.818, 6.147, 11.025], [9.844, 2.719, 9.798], [7.905, 9.722, 8.68], [7.362, 2.313, 12.548], [9.821, 8.393, 6.662], [7.409, 7.609, 11.5], [1.961, 2.662, 12.948], [4.308, 3.884, 6.592], [1.253, 0.594, 11.42], [5.208, 3.359, 10.792], [9.495, 9.501, 9.009], [7.973, 9.884, 5.469], [5.726, 4.216, 5.869], [7.394, 2.097, 5.736], [3.8, 10.243, 7.698], [9.907, 1.698, 12.821], [7.485, 3.846, 7.786], [7.352, 5.878, 9.51], [7.238, 3.66, 6.173], [0.405, 1.994, 6.953], [0.61, 2.934, 10.769], [7.393, 5.004, 12.01], [1.698, 5.361, 7.939], [4.347, 8.95, 13.105], [2.68, 9.256, 8.32], [5.037, 5.5, 15.081], [2.029, 9.68, 11.46], [8.786, 1.687, 10.459], [7.784, 0.582, 7.799], [1.443, 4.853, 6.409], [3.001, 4.612, 5.898], [5.599, 3.754, 13.518], [8.394, 4.509, 5.394], [8.338, 4.94, 8.644], [3.43, 1.327, 7.593], [1.965, 6.646, 8.878], [0.536, 7.417, 8.935], [7.063, 9.193, 11.516], [4.382, 4.26, 8.196], [9.301, 4.217, 9.671], [0.031, 8.687, 8.065], [7.431, 8.528, 7.641], [2.55, 9.574, 9.901], [3.299, 10.063, 12.475], [5.699, 9.41, 12.301], [0.649, 3.451, 6.316], [0.347, 5.81, 5.605], [6.963, 9.711, 9.97], [4.195, 2.248, 6.505], [9.213, 5.822, 5.92], [9.158, 5.789, 7.547], [7.162, 3.842, 13.116], [9.852, 1.128, 6.072], [3.761, 7.54, 12.513], [0.829, 1.974, 12.058], [8.248, 0.815, 6.245], [3.086, 7.684, 8.26], [8.273, 8.459, 6.226], [10.147, 2.132, 8.348], [3.68, 6.255, 11.541], [4.531, 3.256, 9.44], [3.798, 1.894, 9.065], [8.525, 1.347, 12.028], [1.122, 8.499, 11.952], [5.195, 6.147, 10.952], [8.708, 0.793, 21.002], [4.785, 9.63, 21.702], [3.697, 7.926, 17.13], [3.511, 2.487, 22.9], [4.984, 5.95, 21.39], [7.326, 9.181, 18.088], [8.907, 7.791, 20.48], [2.475, 4.299, 18.894], [6.801, 3.196, 16.013], [4.204, 3.918, 17.521], [9.248, 5.634, 19.474], [2.404, 7.512, 22.646], [0.511, 4.294, 18.24], [0.616, 4.163, 21.207], [4.878, 2.417, 21.36], [7.338, 0.75, 22.538], [-0.053, 6.159, 21.19], [-0.076, 8.577, 15.302], [5.006, 1.96, 19.218], [6.525, 0.305, 18.955], [2.164, 4.166, 22.509], [2.965, 9.467, 23.095], [8.483, 3.542, 20.746], [6.609, 6.745, 20.351], [10.046, 2.361, 21.467], [3.431, 0.522, 18.774], [5.583, 7.898, 22.192], [6.433, 5.738, 22.887], [3.37, 4.07, 20.864], [5.898, 4.136, 20.983], [5.219, 0.233, 17.339], [8.298, 9.271, 22.5], [0.71, 8.108, 21.737], [0.603, 4.39, 16.253], [2.301, 5.455, 16.919], [5.664, 8.914, 16.466], [6.057, 3.206, 17.881], [7.559, 7.372, 22.061], [-0.394, 9.862, 18.924], [8.707, 2.42, 23.019], [9.584, 0.56, 16.569], [1.033, 2.496, 23.072], [1.134, 5.921, 22.951], [0.688, 0.504, 21.531], [1.167, 4.88, 14.227], [7.687, 6.795, 18.641], [3.568, 3.69, 14.584], [6.09, 7.043, 17.2], [9.795, 9.6, 20.938], [3.438, 7.54, 20.988], [2.229, 9.505, 19.331], [0.466, 1.008, 17.855], [5.722, -0.193, 23.278], [4.342, 5.934, 16.973], [4.901, 9.49, 19.577], [2.306, 2.251, 18.868], [4.53, 8.976, 14.674], [2.944, 7.724, 19.093], [9.046, 3.768, 18.78], [8.996, 7.277, 17.214], [7.47, 4.064, 22.385], [4.127, 5.937, 19.046], [6.001, 0.689, 20.973], [1.549, 6.308, 19.653], [9.026, 4.006, 16.527], [6.232, 2.502, 22.868], [8.863, 5.796, 22.397], [3.388, 0.691, 21.024], [3.589, 5.778, 22.909], [8.906, 9.195, 16.493], [2.263, 0.886, 22.67], [2.282, 0.273, 17.113], [7.277, 9.186, 15.387], [7.989, 3.742, 15.662], [8.192, 4.106, 14.323], [4.526, 1.731, 12.482], [0.337, 7.648, 18.292], [3.263, 1.897, 15.976], [7.545, 1.982, 18.471], [0.995, 2.572, 16.243], [4.8, 4.367, 14.451], [1.0, 7.102, 13.782], [10.024, 9.512, 13.434], [7.12, 4.769, 18.333], [-0.335, 2.161, 19.327], [1.903, 8.62, 16.064]]}, "run_times": ["melt and quench of 2 cells with the learned potential PET-MAD, 64 runs (158 atoms): 3,214 to 6,331 s each on 4 vCPUs (AMD EPYC, Intel Xeon).", "r²SCAN relaxation, 126 runs (158 atoms): 135 to 856 s each on 16 vCPUs (AMD EPYC, Intel Xeon).", "HSE06 single point, 4 runs (158 atoms): 378 to 540 s each on 16 vCPUs (AMD EPYC)."]}